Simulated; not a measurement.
{"formula": "Ca2AlWO6", "space_group": "P2_1/c", "property": "magnetic ground state among collinear orders", "method": {"name": "r²SCAN+U (U = 3 eV on W)", "program": "dft", "known_error": "On oxides and halides with a U in our tests, it told rightly whether a magnet has a net moment or is an antiferromagnet in 158 of 184, missed measured ordered moments by 0.3 μB on average, and gave an order to 10 of 11 that really have none. Its competing phases and elements may have used one too. Put on one zero, their energies agreed within 0.13 meV per atom in nine of ten, but about one magnetic run in fifty ended in another state."}, "notes": ["The moments are spins alone, and a site's is that within a sphere whose radius is about 0.4 of its atom's shortest bond. That holds only a third to three quarters of a 4d or 5d ion's spin.", "A label such as O2 counts that element's sites, in the structure's order.", "The values with spin–orbit coupling rest on a further run, with no atom moved and the spins started along c. All the others leave it out.", "The gap in r²SCAN+U may be too narrow, but a U on Mo or W can also open a gap in a crystal that is really a metal.", "The magnetic orders were compared without spin–orbit coupling, which is strong on W, and can change which is lowest.", "A U can give moments to a compound with one d electron that really has none, as it does the metal SrVO₃, and VO₂, whose ions really pair."], "caution": "Some of these results are doubtful; see the notes after them.", "values": {"magnetic_order": "ferromagnetic", "kind_of_order_is_decided_in_this_method": true, "net_moment_μB_per_formula_unit": 1.0, "magnetisation_T": 0.11, "site_moments_μB": {"W": 0.43, "O2": 0.03, "O3": 0.03}, "with_spin_orbit": {"sizes_of_spin_moments_μB": {"W": 0.42}, "net_spin_moment_μB_per_formula_unit": 0.97}, "without_it_on_the_same_k_points": {"sizes_of_spin_moments_μB": {"W": 0.43}, "net_spin_moment_μB_per_formula_unit": 1.0}, "list_of_orders": [{"order": "parallel spins", "energy_meV_per_magnetic_atom": 0}, {"order": "spins opposed in half of the W–W pairs at 5.32 Å, half at 5.37 Å and none at 5.40 Å", "energy_meV_per_magnetic_atom": 1.5}, {"order": "spins opposed in none of the W–W pairs at 5.32 Å, half at 5.37 Å and 1/3 at 5.40 Å", "energy_meV_per_magnetic_atom": 3.2}, {"order": "spins opposed in all of the W–W pairs at 5.32 Å, all at 5.37 Å and none at 5.40 Å", "energy_meV_per_magnetic_atom": 3.2}]}, "structure": {"cell": {"a": 5.32, "b": 5.406, "c": 9.332, "beta": 125.11}, "sites": [["Ca", "4e", 0.2464, 0.0393, 0.7516], ["Al", "2a", 0, 0, 0], ["W", "2d", 0.5, 0, 0.5], ["O", "4e", 0.1784, 0.2089, 0.4655], ["O", "4e", 0.2433, 0.7024, 0.4607], ["O", "4e", 0.3151, 0.0175, 0.243]], "relaxed_in": "r²SCAN+U (U = 3 eV on W)", "starting_structure": "a calculated one from the Alexandria database"}, "ground_state": {"method": "r²SCAN+U", "program": "dft", "energy_above_hull_meV_per_atom": 26}, "notes_on_the_results": {"notes": ["By their coarse meshes of k-points, the list's energies can be several meV off.", "The lowest calculated mixture of competing phases rests on the fitted energy of W, with which that metal's compounds are usually off by 0.1 eV for each of its atoms, and seldom by over 0.3. Alloys and other metal-rich compounds of W are left out in r²SCAN+U, and one of them might lower the mixture.", "This is the lowest state found from ten collinear starts. The list's distances and energies, per W, are from rougher runs with fewer k-points, on the structure relaxed from parallel spins. With the full k-points, and relaxed only where that promised a gain, the best other state of short period lies 3.2 meV per W higher. An order that turns over less often, as with two layers up and two down, lies closer to parallel spins, at +1.5 meV per W with the full k-points, but isn't counted as the best other state. The list leaves out further states, from +3.2 up.", "The electrons with a U may settle in several states, and this is the lowest that a search found in this cell."]}}